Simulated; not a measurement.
{"formula": "Fe2GaO4", "space_group": "C2/c", "property": "a calculation that gave no result", "of": {"calculation": "magnetocrystalline anisotropy", "settings": {"functional": "r2SCAN", "self-consistent": false}}, "method": {"name": "magnetocrystalline anisotropy, for the crystal as relaxed in r²SCAN+U (U = 2.5 eV on Fe)", "program": "dft"}, "notes": ["The remaining notes are on the crystal's structure and ground state.", "In our tests on oxides, the gap in r²SCAN with a U missed measured ones by 0.5 eV on average, and was about as often too wide as too narrow.", "r²SCAN+U can choose the wrong magnetic order, or give one to a crystal that really has none.", "With a U, an order of the d orbitals can distort a crystal far more than it really does."], "structure": {"cell": {"a": 8.363, "b": 8.454, "c": 5.87, "beta": 134.17}, "sites": [["Fe", "4a", 0, 0, 0], ["Fe", "4c", 0.25, 0.25, 0], ["Ga", "4e", 0, 0.3821, 0.25], ["O", "8f", 0.0007, 0.2532, 0.5115], ["O", "8f", 0.2478, 0.0099, 0.0019]], "relaxed_in": "r²SCAN+U (U = 2.5 eV on Fe)", "starting_structure": "a calculated one from the Open Quantum Materials Database"}, "ground_state": {"method": "r²SCAN+U", "program": "dft", "energy_above_hull_meV_per_atom": 15, "magnetic_order": "antiferromagnetic"}, "notes_on_the_results": {"notes": ["The anisotropy is not settled, since the spins' response to spin–orbit coupling comes out unstable. An unstable response may be the method's fault, or the calculated collinear order may be no minimum.", "The remaining notes are on the crystal's structure and ground state.", "The crystal's structure is within 0.1 Å of space group Imma.", "The crystal's relaxation began in space group Fd-3m with 14 atoms in the primitive cell, and didn't keep that symmetry."]}, "run_times": {"this_calculation": ["r²SCAN single point with force-theorem magnetic anisotropy, stopped by an error, 3 runs (28 atoms, 75 k-points, spin-polarised): 2.5 to 5.6 min each on 16 vCPUs (AMD EPYC), summing to 11 min."]}}